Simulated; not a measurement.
{"formula": "S2Br2", "space_group": "Aea2", "property": "Bader charges", "method": {"name": "r²SCAN+rVV10, with Bader's analysis of the density", "program": "our DFT code", "known_error": "In our tests on over 100 crystals, our DFT code's and VASP's mean charges of an element differed by 0.01 e in the median, and by about 0.3 e at most, in perchlorates, where our DFT code's match a calculation with all the electrons."}, "notes": ["A Bader charge is not an oxidation state: in a salt it's usually smaller, and in an alloy it also counts how the atoms share the space.", "Our own script averages the atoms' charges, and gives any maximum of the density on a bond between two like atoms of a non-metal or metalloid to those atoms.", "The remaining notes are on the crystal's structure and ground state.", "In a crystal of molecules, the gap in r²SCAN+rVV10 was typically 35 to 45% narrower than by G₀W₀ in our tests."], "values": {"mean_charges_e": {"S": 0.13, "Br": -0.13}, "mean_basin_volumes_Å3": {"S": 23.1, "Br": 34.0}}, "structure": {"cell": {"a": 13.813, "b": 6.524, "c": 5.07}, "sites": [["S", "8b", 0.0458, 0.1117, 0], ["Br", "8b", 0.1644, 0.0627, 0.3083]], "relaxed_in": "r²SCAN+rVV10", "starting_structure": "a measured one from the Crystallography Open Database"}, "ground_state": {"method": "r²SCAN+rVV10", "program": "our DFT code", "energy_above_hull_meV_per_atom": 0, "magnetic_order": "none"}, "run_times": {"this_property": ["Our DFT code, r²SCAN+rVV10 single point with Bader charges (8 atoms, 216 k-points): 17 s on 4 vCPUs (AMD EPYC)."]}}